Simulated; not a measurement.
{"formula": "MnCoGa2", "space_group": "P4/mmm", "property": "surface energy and work function", "of": {"face": "(1 0 0)", "terminations": ["2 Ga, with MnCo at 1.40 Å beneath it as cut", "MnCo, with 2 Ga at 1.40 Å beneath it as cut"]}, "method": {"name": "r²SCAN on a slab", "program": "dft", "known_error": "In our r²SCAN tests on four faces of Fe and Ni, work functions were 0.25 to 1.0 eV too low, and Fe's mean surface energy matched measurement; other magnets' are untested."}, "notes": ["The slab was started in the crystal's magnetic order, and no other was tried at the face.", "The surface stress is rough: in our test on one face of a metal, it went from 0.8 to 1.9 N/m with the mesh and the thickness.", "The moments are sizes, for each element's outermost atoms, however deep those lie. Each is within a sphere whose radius is about 0.4 of its atom's shortest bond, so a change in that bond at the face changes the value by that alone.", "The slab's two sides differ, so its energy and stress are their means, and any pair of numbers is in the order of the terminations.", "The slab is bare and stoichiometric. A learned potential (PET-OMat) chose its cut and starting positions, from which r²SCAN relaxed it, with its middle held. A reconstruction may have been missed, and no other thickness was tried.", "The remaining notes are on the crystal's structure and ground state.", "r²SCAN puts the magnetic metals Cr, Fe and Co too low in energy beside many of their compounds, so one that has been made can seem unstable, most of all where that element is among its competing phases.", "r²SCAN can give a metal moments that are too large, or that the real one lacks, and can choose the wrong order."], "structure": {"cell": {"a": 2.808, "c": 6.494}, "sites": [["Mn", "1a", 0, 0, 0], ["Co", "1b", 0, 0, 0.5], ["Ga", "2h", 0.5, 0.5, 0.2746]], "relaxed_in": "r²SCAN", "starting_structure": "a calculated one from the Alexandria database", "slab": {"atoms": 16, "thickness_A": 11.2, "surface_cell": {"a": 2.81, "b": 6.49, "gamma": 90.0}}}, "values": {"mean_surface_energy_J_per_m2": 1.83, "work_function_eV": [3.87, 3.99], "mean_tensile_surface_stress_averaged_over_directions_N_per_m": 1.5, "outer_atoms_move_out_from_slab_middle_A": [{"Ga": -0.06}, {"Mn": 0.0, "Co": 0.11}], "moment_within_spheres_of_topmost_atoms_μB": [{"Mn": 3.37, "Co": 0.88}, {"Mn": 3.98, "Co": 1.72}], "their_moment_within_spheres_in_the_crystal_μB": [{"Mn": 3.32, "Co": 0.7}, {"Mn": 3.32, "Co": 0.7}]}, "ground_state": {"method": "r²SCAN", "program": "dft", "energy_above_hull_meV_per_atom": 49, "magnetic_order": "ferrimagnetic"}, "notes_on_the_results": {"notes": ["The cut breaks 21.9 Co–Ga (2.47 Å), 21.9 Mn–Ga (2.67 Å), 11.0 Ga–Ga (2.81 Å), 5.5 Co–Co (2.81 Å) and 5.5 Mn–Mn (2.81 Å) bonds per nm², for the two new faces together.", "Another cut of this face gives 1.71 J/m², as the mean of its two sides.", "Another cut of this face gives 1.76 J/m²."]}, "run_times": {"this_property": ["The learned potential PET-OMat, first guess at the structure, which DFT may not use (4 atoms): 10 s on 4 vCPUs (AMD EPYC).", "The learned potential PET-OMat, screening and relaxations of candidate slabs, 3 runs (at most 96 atoms): from 19 s (1 face) to 88 s (14 faces) on 16 vCPUs (Intel Xeon), summing to 2.3 min.", "r²SCAN relaxation in a fixed cell, 6 runs (spin-polarised, cell with vacuum): from 19 s (8 atoms, 169 k-points, 4 steps) to 69 s (20 atoms, 65 k-points, 7 steps) on 16 vCPUs (AMD EPYC), summing to 4.5 min.", "r²SCAN single point, 6 runs (spin-polarised): from 23 s (8 atoms, 2,000 k-points) to 60 s (16 atoms, 180 k-points, cell with vacuum) on 16 vCPUs (AMD EPYC), summing to 4.8 min.", "r²SCAN single point, 4 runs (spin-polarised): from 35 s (4 atoms, 4,000 k-points) to 89 s (4 atoms, 4,340 k-points) on 4 vCPUs (AMD EPYC), summing to 3.9 min.", "Together these used 3.3 vCPU-hours.", "These runs were for 6 cuts of its faces together."]}}